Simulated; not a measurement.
{"formula": "Ca5Si2Bi", "space_group": "I4/mcm", "property": "electric field gradients and quadrupole couplings", "method": {"name": "r²SCAN", "program": "dft", "known_error": "In our tests on 74 crystals, none a known magnet or with a U, 83 quadrupole couplings lay typically 10% from the measured ones, but small ones can be far off, and in four salts with nearly degenerate d orbitals Fe's Mössbauer splittings were mostly 1.6 to 3 times too large."}, "notes": ["The gradients are for atoms at rest. Vzz is the tensor's principal value of largest size. A coupling is the size of eQVzz/h, for the isotope's tabulated quadrupole moment Q (Stone, IAEA, INDC(NDS)-0833, 2021, and for Bi arXiv:2503.19488). A site's number counts its element's sites in the structure's order. The gradients are calculated with harder PAW data than usual, which can change the gradients at elements other than Bi by about a tenth.", "Spin–orbit coupling is left out, which can move the gradients at and beside Bi. In our tests it moved some heavy elements' by next to nothing, and Bi's in Bi₂Se₃ by over half.", "The gradients are those of the magnetic state, whose order, uneven filling of the orbitals or slight distortion can give a site a gradient or an asymmetry that the structure's symmetry forbids. Where it makes a site's atoms differ, the largest is given. An NQR line leaves out the hyperfine field of that order, which would split it."], "caution": "Some of these results are doubtful; see the notes after them.", "structure": {"cell": {"a": 7.811, "c": 14.899}, "sites": [["Ca", "4c", 0, 0, 0], ["Ca", "16l", 0.1698, 0.6698, 0.1381], ["Si", "8h", 0.3859, 0.8859, 0], ["Bi", "4a", 0, 0, 0.25]], "relaxed_in": "r²SCAN", "starting_structure": "a calculated one from the Alexandria database"}, "values": {"sites": {"Ca1": {"Vzz_1e21_V_per_m2": 4.87, "asymmetry": 0.0, "isotope": "43Ca", "quadrupole_coupling_size_MHz": 4.8, "highest_NQR_line_MHz": 1.03}, "Ca2": {"Vzz_1e21_V_per_m2": 0.87, "asymmetry": 0.99, "isotope": "43Ca", "quadrupole_coupling_size_MHz": 0.854, "highest_NQR_line_MHz": 0.164}, "Si": {"Vzz_1e21_V_per_m2": 4.06, "asymmetry": 0.15}, "Bi": {"Vzz_1e21_V_per_m2": 10.0, "asymmetry": 0.0, "Vzz_axis": "along c (towards a neighbouring Ca)", "isotope": "209Bi", "quadrupole_coupling_size_MHz": 102, "highest_NQR_line_MHz": 17.1}}}, "ground_state": {"method": "r²SCAN", "program": "dft", "energy_above_hull_meV_per_atom": 0, "magnetic_order": "ferromagnetic", "kind_of_order_is_decided_in_this_method": false}, "notes_on_the_results": {"notes": ["By Löwdin's projections, Bi's p orbital along the axis of Vzz holds 1.38 electrons, and the two across it 1.42 each on average. These counts move charge from anions to cations, so they compare only between sites with like neighbours, and to about 0.03 electron. In our tests an imbalance of under 0.2 electron followed the gradient poorly.", "At Ca1, Ca2 and Si, a coarser mesh of k-points may change the gradient by up to a quarter, or by 0.04 × 10²¹ V/m² where it is small.", "Where the asymmetry is near 1, Vzz's sign and axis say little.", "The remaining notes are on the crystal's structure and ground state.", "The magnetic order is undecided, since a rougher run with opposed spins, which are slight within the atomic spheres, ended near or below parallel spins and wasn't followed up. DFT often gives a metal weak moments that the real one lacks, so this one's may not be real."]}, "run_times": {"this_property": ["r²SCAN single point with electric field gradients, 2 runs (16 atoms, spin-polarised, 800 eV cutoff): 95 s (200 k-points) and 1.9 min (432 k-points) on 16 vCPUs (AMD EPYC).", "r²SCAN single point, 2 runs (16 atoms, 200 k-points, spin-polarised): 40 to 65 s each on 16 vCPUs (AMD EPYC).", "Together these used 84 vCPU-minutes."]}}